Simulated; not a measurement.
{"formula": "MnRu3Si2", "space_group": "P4/mmm", "property": "electric field gradients and quadrupole couplings", "method": {"name": "r²SCAN", "program": "dft", "known_error": "In our tests on 74 crystals, none a known magnet or with a U, 83 quadrupole couplings lay typically 10% from the measured ones, but small ones can be far off, and in four salts with nearly degenerate d orbitals Fe's Mössbauer splittings were mostly 1.6 to 3 times too large."}, "notes": ["The gradients are for atoms at rest. Vzz is the tensor's principal value of largest size. A coupling is the size of eQVzz/h, for the isotope's tabulated quadrupole moment Q (Stone, IAEA, INDC(NDS)-0833, 2021). A site's number counts its element's sites in the structure's order.", "The gradients are those of the magnetic state, whose order, uneven filling of the orbitals or slight distortion can give a site a gradient or an asymmetry that the structure's symmetry forbids. Where it makes a site's atoms differ, the largest is given. An NQR line leaves out the hyperfine field of that order, which would split it.", "The remaining notes are on the crystal's structure and ground state.", "r²SCAN can give a metal moments that are too large, or that the real one lacks, and can choose the wrong order."], "caution": "Some of these results are doubtful; see the notes after them.", "values": {"sites": {"Mn": {"Vzz_1e21_V_per_m2": 1.39, "asymmetry": 0.09, "Vzz_axis": "along c", "isotope": "55Mn", "quadrupole_coupling_size_MHz": 11.1, "highest_NQR_line_MHz": 3.33}, "Ru1": {"Vzz_1e21_V_per_m2": -2.33, "asymmetry": 0.03, "isotope": "101Ru", "quadrupole_coupling_size_MHz": 25.9, "highest_NQR_line_MHz": 7.77}, "Ru2": {"Vzz_1e21_V_per_m2": 1.65, "asymmetry": 0.25, "isotope": "101Ru", "quadrupole_coupling_size_MHz": 18.3, "highest_NQR_line_MHz": 5.43}, "Si": {"Vzz_1e21_V_per_m2": -0.59, "asymmetry": 0.09}}}, "structure": {"cell": {"a": 2.92, "c": 8.953}, "sites": [["Mn", "1a", 0, 0, 0], ["Ru", "1d", 0.5, 0.5, 0.5], ["Ru", "2h", 0.5, 0.5, 0.1828], ["Si", "2g", 0, 0, 0.3335]], "relaxed_in": "r²SCAN", "starting_structure": "a calculated one from the Alexandria database"}, "ground_state": {"method": "r²SCAN", "program": "dft", "energy_above_hull_meV_per_atom": 61, "magnetic_order": "antiferromagnetic"}, "notes_on_the_results": {"notes": ["By Löwdin's projections, Mn's d orbitals hold 5.53 electrons, and dxy + dx²−y² − (dxz + dyz)/2 − dz² is 0.00, with z along the axis of Vzz. These counts move charge from anions to cations, so they compare only between sites with like neighbours, and to about 0.03 electron. A positive imbalance makes Vzz more positive, but uneven p orbitals, which aren't counted, often outweigh it.", "At Ru1, Ru2 and Si, a coarser mesh of k-points may change the gradient by up to a quarter, or by 0.04 × 10²¹ V/m² where it is small.", "The remaining notes are on the crystal's structure and ground state.", "In its magnetic order, a distortion shifts atoms by up to 0.01 Å, which is averaged out in the structure that is given."]}, "run_times": {"this_property": ["r²SCAN single point with electric field gradients, 2 runs (24 atoms, spin-polarised): 55 s (288 k-points) and 56 s (640 k-points) on 16 vCPUs.", "r²SCAN single point (24 atoms, 288 k-points, spin-polarised): 47 s on 16 vCPUs (AMD EPYC).", "Together these used 42 vCPU-minutes."]}}